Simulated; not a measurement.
{"formula": "Tl2YInCl6", "space_group": "R3", "property": "electric field gradients and quadrupole couplings", "method": {"name": "r²SCAN+rVV10", "program": "dft", "known_error": "In our tests on 74 crystals, 83 quadrupole couplings of various elements lay typically 10% from the measured ones, and within 25% four times in five, though small ones can be far off."}, "notes": ["The gradients are for atoms at rest. Vzz is the tensor's principal value of largest size. A coupling is the size of eQVzz/h, for the isotope's tabulated quadrupole moment Q (Stone, IAEA, INDC(NDS)-0833, 2021). A site's number counts its element's sites in the structure's order.", "Spin–orbit coupling is left out, which can move the gradients at and beside Tl and In. In our tests it moved some heavy elements' by next to nothing, and Bi's in Bi₂Se₃ by over half.", "We haven't compared a gradient at Tl1 and Tl2 with measurement, so the known error doesn't cover it.", "The remaining notes are on the crystal's structure and ground state.", "The gap of a halide in r²SCAN+rVV10 is typically 25 to 35% too narrow, by our tests.", "With spin–orbit coupling a gap in r²SCAN+rVV10 is usually too narrow, so it needn't be nearer the real one than the gap without."], "caution": "The crystal's structure or ground state is in some doubt; see the notes after the results.", "values": {"sites": {"Tl1": {"Vzz_1e21_V_per_m2": 8.19, "asymmetry": 0.0}, "Tl2": {"Vzz_1e21_V_per_m2": -0.22, "asymmetry": 0.0}, "Y": {"Vzz_1e21_V_per_m2": 1.11, "asymmetry": 0.0}, "In": {"Vzz_1e21_V_per_m2": 3.51, "asymmetry": 0.0, "isotope": "115In", "quadrupole_coupling_size_MHz": 65.5, "highest_NQR_line_MHz": 10.9}, "Cl1": {"Vzz_1e21_V_per_m2": 3.56, "asymmetry": 0.32, "Vzz_axis": "at 16° to its shortest bond (to Y)", "isotope": "35Cl", "quadrupole_coupling_size_MHz": 7.03, "highest_NQR_line_MHz": 3.57}, "Cl2": {"Vzz_1e21_V_per_m2": 2.53, "asymmetry": 0.6, "Vzz_axis": "at 22° to its shortest bond (to Y)", "isotope": "35Cl", "quadrupole_coupling_size_MHz": 4.99, "highest_NQR_line_MHz": 2.64}}}, "structure": {"cell": {"a": 7.97, "c": 16.574}, "sites": [["Tl", "3a", 0, 0, 0], ["Tl", "3a", 0, 0, 0.4802], ["Y", "3a", 0, 0, 0.7275], ["In", "3a", 0, 0, 0.2471], ["Cl", "9b", 0.0259, 0.4158, 0.4753], ["Cl", "9b", 0.0817, 0.6801, 0.2946]], "relaxed_in": "r²SCAN+rVV10", "starting_structure": "a calculated one from the Alexandria database"}, "ground_state": {"method": "r²SCAN+rVV10", "program": "dft", "energy_above_hull_meV_per_atom": 60, "magnetic_order": "none"}, "notes_on_the_results": {"notes": ["By Löwdin's projections, Cl1's p orbital along the axis of Vzz holds 1.78 electrons, and the two across it 1.85 each on average; Cl2's p orbital along the axis of Vzz holds 1.78 electrons, and the two across it 1.83 each on average. These counts move charge from anions to cations, so they compare only between sites with like neighbours, and to about 0.03 electron. In our tests an imbalance of under 0.2 electron followed the gradient poorly.", "The remaining notes are on the crystal's structure and ground state.", "The crystal's relaxation moved far from the starting structure."]}, "run_times": {"this_property": ["r²SCAN+rVV10 single point with electric field gradients (10 atoms, 162 k-points): 57 s on 4 vCPUs (Intel Xeon).", "r²SCAN+rVV10 single point (10 atoms, 162 k-points): 68 s on 4 vCPUs (Intel Xeon).", "Together these used 8.3 vCPU-minutes."]}}